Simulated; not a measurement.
{"material": "amorphous Ga₂₉Sb₁₈Se₂₉S₂₄", "nominal_atomic_percent": {"Ga": 29.0, "S": 24.0, "Sb": 18.0, "Se": 29.0}, "how_its_cells_were_made": "A learned potential (a NEP) cooled 6 melts of about 100 atoms (starting temperature 1200 K) at 0.7 K/ps, under 0.3 GPa, and another, PET-MAD, annealed them. VASP, in r²SCAN+rVV10 without spin, then relaxed each glass's atoms and volume at 0 K. The melts were cooled under a load, which was chosen to bring six trial glasses near their measured densities. So fast a quench leaves more disorder than a real glass has, and the composition may really crystallise or unmix.", "cell": "Number 3 of 6. One cell's values scatter about the glass's.", "atoms_in_the_cell": {"Ga": 28, "S": 23, "Sb": 18, "Se": 28}, "structure": {"method": "A learned potential's quench, last relaxed in r²SCAN+rVV10 by our DFT code.", "cubic_cell_side_angstrom": 13.634, "positions_angstrom": {"Ga": [[1.77, 4.75, 12.41], [7.3, 2.67, 5.26], [1.07, 5.39, 6.89], [1.79, 7.69, 1.95], [6.35, 9.32, 13.18], [10.41, 3.67, 3.51], [10.75, 9.19, 6.28], [12.08, 9.7, 2.79], [9.11, 10.99, 4.28], [9.21, 10.97, 0.79], [11.49, 13.4, 2.72], [8.84, 5.92, 5.8], [7.35, 4.98, 2.31], [5.86, 3.99, 7.75], [4.28, 1.73, 10.83], [13.17, 11.61, 7.87], [1.41, 12.34, 4.48], [6.11, 13.07, 4.7], [13.46, 2.22, 5.08], [5.14, 10.04, 9.84], [4.08, 12.23, 1.73], [11.77, 4.41, 11.73], [2.91, 8.2, 12.09], [3.36, 5.17, 9.79], [4.72, 7.41, 7.01], [4.37, 6.08, 1.16], [12.54, 5.76, 3.83], [6.06, 12.69, 12.22]], "S": [[12.99, 9.67, 6.49], [8.27, 3.02, 3.14], [1.6, 12.16, 6.83], [4.86, 9.62, 7.56], [5.32, 4.2, 1.79], [11.43, 1.64, 4.15], [1.61, 1.01, 4.14], [0.61, 4.38, 4.73], [9.33, 12.52, 2.61], [7.74, 9.37, 1.29], [9.85, 11.32, 6.42], [1.78, 6.49, 10.88], [7.98, 0.53, 5.49], [5.57, 12.33, 10.0], [13.42, 1.77, 7.3], [10.22, 8.97, 3.95], [5.45, 1.13, 12.68], [4.87, 11.1, 13.42], [8.11, 4.03, 6.96], [3.8, 3.93, 11.68], [0.14, 3.11, 12.3], [5.26, 6.01, 8.8], [10.92, 4.95, 5.37]], "Sb": [[9.42, 11.9, 10.29], [11.55, 0.09, 7.54], [2.46, 0.88, 7.49], [7.41, 10.37, 7.25], [0.66, 8.49, 8.36], [13.33, 10.41, 10.34], [8.79, 5.73, 10.15], [10.73, 9.46, 9.76], [10.92, 4.05, 9.29], [0.33, 11.72, 0.28], [7.79, 4.22, 12.44], [7.1, 13.21, 8.06], [10.03, 7.69, 11.9], [9.58, 1.83, 10.54], [13.42, 2.54, 1.1], [11.75, 13.62, 10.44], [4.7, 6.06, 4.72], [2.56, 1.85, 1.88]], "Se": [[0.04, 7.97, 3.63], [6.76, 10.63, 4.68], [12.82, 6.4, 7.96], [12.25, 0.24, 0.49], [2.12, 3.82, 8.31], [9.39, 7.58, 7.39], [5.61, 0.22, 2.54], [1.98, 5.33, 1.12], [12.66, 11.78, 4.07], [4.82, 13.05, 6.74], [3.02, 10.96, 3.47], [7.41, 6.68, 4.02], [2.45, 13.45, 0.3], [8.3, 6.1, 0.46], [4.1, 7.96, 2.69], [7.13, 9.2, 10.88], [5.03, 7.21, 12.75], [4.98, 3.23, 5.64], [12.27, 6.59, 12.51], [2.37, 0.46, 10.04], [11.38, 5.11, 1.89], [2.92, 9.98, 10.59], [8.55, 12.61, 12.72], [6.14, 2.41, 9.47], [2.42, 7.21, 6.09], [11.46, 10.08, 0.51], [10.07, 2.9, 12.94], [1.34, 8.98, 0.07]]}}, "density": {"method": "The volume that VASP's r²SCAN+rVV10 gave after the learned potential's quench.", "known_error": "It was about 4% under the measured density in 32 chalcogenide glasses and films.", "g_per_cm3": 4.65}, "thermal_conductivity": {"method": "Calculated by the harmonic theory of Allen and Feldman, in r²SCAN+rVV10 without spin, by our plane-wave PAW DFT code. That relaxed the cell's atoms again at its volume, to 0.003 eV/Å, and found its force constants by perturbation theory, at 420 eV and Γ. They were interpolated to 4×4×4 wavevectors, with the long-ranged forces of the Born charges. A mode's diffusivity sums its couplings to the others by the heat flux, and we gave that sum's delta function a Gaussian's standard deviation of 0.51 meV, which is four spacings of the lower half of the modes. The modes have Bose–Einstein statistics, and the structure is frozen at every temperature. Anharmonicity, the long free paths of sound waves, any electrons' heat and a film's interfaces are left out.", "known_error": "It usually reads low, and it failed its check on changes. For about 35 chalcogenide glasses and films at room temperature, it gave a median of about 0.75 of the measured value, and 0.6 to 1.15 for eight in ten. Most bulk selenides read about 0.7, as did Ge₂Sb₂Te₅, the best-measured film, while one laboratory's films and two Te-rich glasses mostly read high. It followed the changes among bulk Ge–Ga–Se glasses, but among like tellurides it did worse than assuming none. Other temperatures are unchecked, and many such glasses soften or crystallise below 600 K.", "at_300_k_w_per_m_k": 0.205, "along_x_y_and_z_at_300_k_w_per_m_k": [0.208, 0.211, 0.195], "by_temperature_w_per_m_k": {"100 K": 0.172, "150 K": 0.19, "200 K": 0.198, "250 K": 0.202, "300 K": 0.205, "400 K": 0.208, "500 K": 0.209, "600 K": 0.21}}, "dielectric_response": {"method": "Perturbation theory in r²SCAN+rVV10 by our DFT code, on one shifted k-point, with the ions' part from the harmonic modes at Γ. One soft mode can dominate that part in a cell.", "known_error": "These weren't checked against measurements, and defect levels in a quenched cell's gap can inflate them. In 99 chalcogenide cells the electronic constant was a median 6% above that of a method in VASP, and the static one 9%. In this cell, the program warned that the k-points may be too few for this response.", "electronic_dielectric_constant": 9.3, "static_dielectric_constant": 16.2, "mean_born_charges_e": {"Ga": 2.67, "S": -2.17, "Sb": 1.54, "Se": -1.87}}, "run_times": ["r²SCAN+rVV10 relaxation, perturbation theory with a field and Allen–Feldman sums in our DFT code (97 atoms): 2,456 s on 16 vCPUs (AMD EPYC)."]}